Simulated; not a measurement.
{"formula": "Cd3ZnTe4", "space_group": "I-42m", "property": "point defect", "of": {"defect": "interstitial H"}, "method": {"name": "r²SCAN+rVV10 supercell at one k-point, searched from several starting structures in PBEsol, corrected for its size, and set against HSE06's band edges", "program": "VASP 6.6.1, with our DFT code for the band edges and the permittivity, and pydefect 0.10.1 for the correction", "known_error": "Hydrogen's levels were 0.07 eV from measured ones on average in eight semiconductors; formation energies were 0.5 eV off for Schottky and Frenkel pairs, nearly all in halides, and a like calculation of neutral oxygen vacancies was 0.8 eV off."}, "notes": ["Charges from +1 to −1 were calculated, in a supercell of 48 atoms whose images lie 12.0 Å apart. There, at one mean-value k-point, away from Γ, VASP relaxed ten defect structures with PBEsol, and then, with r²SCAN+rVV10, the best at each charge that the defect held. A relaxation stops, often at its first step in the second functional, once it is predicted to gain under 4 meV more in the first or 8 meV in the second, and that gain is counted. One that runs out of steps may have up to 50 meV left. The size correction (after Kumagai and Oba) uses a static permittivity of 10.4 to 10.5 by axis.", "H₂ is taken as no richer than at 1000 K and 1 bar, and all else is at 0 K.", "Only its likeliest places were calculated, so a lower one may have been missed. Only the nearest neighbours are listed, so longer bonds may be left out.", "The remaining notes are on the crystal's structure and ground state.", "The gap in r²SCAN+rVV10 is typically 20 to 30% too narrow, by our tests.", "With spin–orbit coupling a gap in r²SCAN+rVV10 is usually too narrow, so it needn't be nearer the real one than the gap without."], "values": {"host_band_gap_eV": 1.71, "stable_charges": [1, -1], "transition_levels": [{"charges": "+1/-1", "above_valence_band_eV": 1.01, "below_conduction_band_eV": 0.7}], "formation_energy_with_fermi_level_at_valence_band_top_eV": {"+1": 1.11, "-1": 3.14}, "formation_energy_with_fermi_level_in_mid_gap_eV": 1.97, "growth_for_these_energies": {"favours_the_defect": "most", "chemical_potentials_from_elements_at_0_K_eV": {"H": -0.71}, "in_equilibrium_with": ["H₂ gas at 1000 K and 1 bar"]}}, "structure": {"cell": {"a": 6.409, "c": 12.79}, "sites": [["Cd", "2a", 0, 0, 0], ["Cd", "4d", 0, 0.5, 0.25], ["Zn", "2b", 0, 0, 0.5], ["Te", "8i", 0.2377, 0.2377, 0.3803]], "relaxed_in": "r²SCAN+rVV10", "starting_structure": "a calculated one from the Alexandria database"}, "ground_state": {"method": "r²SCAN+rVV10", "program": "our DFT code", "energy_above_hull_meV_per_atom": 4, "magnetic_order": "none"}, "notes_on_the_results": {"notes": ["Aligned by the mean electrostatic potential, HSE06's valence-band top lies 0.23 eV below r²SCAN+rVV10's, and its conduction-band bottom 0.19 eV above r²SCAN+rVV10's, whose gap is 1.29 eV with the supercell's settings. These values leave out spin–orbit coupling, which narrows the ground state's gap by 0.27 eV. Unless it is said below, a deep level stays put while those edges move, so its depth changes by that edge's shift.", "The level (+1/−1) takes more than one electron at once (negative U), and there the charge 0 lies 0.34 eV higher with its electron self-trapped (and its self-interaction taken out).", "At a charge of +1, it has 1 Te at 1.69 Å. At a charge of −1, it has 1 Zn at 1.62 Å, and one Zn atom has moved 1.4 Å towards it.", "The following capture's numbers are only for information, and aren't settled, since one of its two states is never stable. At a charge of 0 the defect can capture a hole from the valence-band top, which frees 1.35 eV. The atoms then move, by 5.2 amu^½ Å in mass-weighted distance, and give 0.61 eV to phonons, so the emission peaks at 0.74 eV. Of that relaxation, 0.06 eV is the correction for the cell's size, mostly for the ions' polarisation beyond it. The motion and its forces are only those within the cell. By the forces that set off that motion, the phonons' mean energy is 133 meV, and so the Huang–Rhys factor is 4.6. That makes the band 0.67 eV wide at half its height in the cold, and 0.67 eV at 300 K. The two states' parabolas cross 0.23 eV up, which is the classical barrier to capture without light. Any error in HSE06's gap passes into these energies. This capture is at the level (+1/0), 1.35 eV above the valence-band top and 0.36 eV below the conduction-band bottom. That isn't among the levels above, since the state at a charge of 0 misses being stable by 0.34 eV where it comes nearest. In that state the electron traps itself. 38% of its orbital is on one Te, with 19% on one Zn and 11% on one H nearby. The Te's bond to H, of 1.69 Å, lengthens by 0.30 Å, and its 3 bonds to Cd, of 2.89 Å, shorten by 0.08 Å. The Te moves 0.22 Å relative to those neighbours.", "With the Fermi level at the valence-band top, the formation energy is 2.47 eV at a charge of 0. By these runs that charge is never stable."]}, "run_times": {"this_property": ["Our DFT code, r²SCAN single point, 2 runs (8 atoms): 5 s (32 k-points) and 12 s (147 k-points) on 4 vCPUs (Intel Xeon).", "Our DFT code, r²SCAN single point with band energies, 3 runs (8 atoms): from 6 s (32 k-points, bands at 3 k-points) to 19 s (32 k-points, bands at 39 k-points) on 4 vCPUs, summing to 40 s.", "Our DFT code, HSE06 single point (8 atoms, 75 k-points): 46 s on 16 vCPUs (Intel Xeon).", "Our DFT code, r²SCAN DFPT Γ-point phonons, permittivity and Born charges with their ground state (8 atoms, 5×5×5 k-mesh, 7×7×7 k-mesh for the density and further k-points of its own for the field's response): 4.1 min on 4 vCPUs (Intel Xeon 6975P-C).", "pydefect, finite-size charge corrections, 15 runs: 2 to 4 s each on 4 vCPUs, summing to 42 s.", "Its runs, timed or not, include those on the perfect crystal, and any on an element, but not those behind its hull of competing phases."]}}